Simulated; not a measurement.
{"formula": "LiInSe2", "space_group": "R-3m", "property": "spin–orbit splittings at the band edges", "method": {"name": "r²SCAN with spin–orbit coupling", "program": "dft", "known_error": "In our tests on 11 semiconductors with no atom heavier than tellurium, r²SCAN's split-off energies were typically 5% under the measured ones (in Carrier and Wei, arXiv:cond-mat/0403409), while its gaps are usually too narrow, and its spin splittings have had only one test against measurement (Sakano et al., arXiv:1205.3005)."}, "notes": ["The bands, and so the gap, were made self-consistent with spin–orbit coupling, with no atom moved.", "The crystal has an inversion, which with time reversal keeps every level twofold, so no band's spins are split.", "Coordinates of k are in the reciprocal axes of the conventional cell.", "The remaining notes are on the crystal's structure and ground state.", "A real form can lie above another if it is made at high pressure or temperature. DFT can also misrank two forms, as r²SCAN puts rutile above anatase, and hcp Co above bcc.", "The gap in r²SCAN is typically 20 to 30% too narrow, by our tests."], "caution": "The crystal's structure or ground state is in some doubt; see the notes after the results.", "values": {"r²SCAN_gap_without_the_coupling_eV": 1.28, "r²SCAN_gap_with_the_coupling_eV": 1.25, "valence_top_at": "zone-boundary point k = (0, 0, 1.5)", "conduction_bottom_at": "zone-boundary point k = (0, 0.5, 1)", "valence_spin_splitting_meV": 0, "valence_spin_splitting_coefficient_α_eV_Å": 0, "conduction_spin_splitting_meV": 0, "conduction_spin_splitting_coefficient_α_eV_Å": 0}, "measured": ["Measured on LiInSe2 (Pna21): band gap 2.85 eV.", "Measured on LiInSe2 (Pna21): band gap 2.83 eV (300 K, UV-vis-NIR transmission).", "Measured on LiInSe2 (Pna21): band gap 2.83 eV (298 K)."], "structure": {"cell": {"a": 3.927, "c": 19.51}, "sites": [["Li", "3a", 0, 0, 0], ["In", "3b", 0, 0, 0.5], ["Se", "6c", 0, 0, 0.2477]], "relaxed_in": "r²SCAN", "starting_structure": "a calculated one from the Materials Project"}, "ground_state": {"method": "r²SCAN", "program": "dft", "energy_above_hull_meV_per_atom": 65, "magnetic_order": "none"}, "notes_on_the_results": {"notes": ["Without the coupling, neither edge is a threefold level that lies clear of the other bands, so no split-off energy is given.", "The remaining notes are on the crystal's structure and ground state.", "The crystal lies 65 meV per atom above another structure of this formula, one from the Materials Project in space group I-42d."]}, "run_times": {"this_property": ["r²SCAN+SOC single point with band energies (4 atoms, 108 k-points, with a search for the band edges over many further k-points): 4 s on 16 vCPUs (AMD EPYC)."]}}